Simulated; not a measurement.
{"formula": "Mg2SnSiP4", "space_group": "I-4", "property": "Raman spectrum", "method": {"name": "harmonic modes at Γ, from force constants, Born charges and Raman tensors by perturbation theory in r²SCAN, with Placzek's formula for a powder's areas at 532 nm and 300 K, off resonance", "program": "The DFT code, with our own scripts for the modes, their symmetries and their areas", "known_error": "In our tests on 40 insulators, half of 110 measured Raman lines were met within 1.4%, and nine in ten within 7%; the line of largest area was the one that is measured strongest in 8 of 10 crystals (whose spectra we took from memory), and no efficiency was set against a measured one."}, "notes": ["Strongest means of largest area. Widths aren't calculated, and a narrow line may stand taller.", "Only a few kinds of bond are examined in naming a mode's motion, so it may also stretch others.", "The values leave out spin–orbit coupling.", "The remaining notes are on the crystal's structure and ground state.", "The gap in r²SCAN is typically 20 to 30% too narrow, by our tests."], "caution": "Some of these results are doubtful; see the notes after them.", "structure": {"cell": {"a": 5.8, "c": 10.888}, "sites": [["Mg", "2a", 0, 0, 0], ["Mg", "2c", 0, 0.5, 0.25], ["Sn", "2b", 0, 0, 0.5], ["Si", "2d", 0, 0.5, 0.75], ["P", "8g", 0.2287, 0.273, 0.8661]], "relaxed_in": "r²SCAN", "starting_structure": "a calculated one from the Open Quantum Materials Database"}, "values": {"lines_allowed_by_symmetry": 15, "strongest_line_cm-1": 303, "strongest_line_percent_of_area": 32, "strongest_line_efficiency_1e-9_per_cm_per_sr": 1400, "total_efficiency_1e-9_per_cm_per_sr": 4300, "lines": [{"frequency_cm-1": 110, "symmetry": "E", "area_percent_of_strongest": 55, "kinetic_energy_and_motion": "P 41%, Mg 27%, Sn 26%"}, {"frequency_cm-1": 124, "symmetry": "B", "area_percent_of_strongest": 8, "kinetic_energy_and_motion": "Sn 41%, Mg 33%, P 26%"}, {"frequency_cm-1": 161, "symmetry": "E", "area_percent_of_strongest": 24, "kinetic_energy_and_motion": "P 41%, Mg 29%, Sn 18%"}, {"frequency_cm-1": 173, "symmetry": "B", "area_percent_of_strongest": 6, "kinetic_energy_and_motion": "Mg 56%, P 26%, Si 18%"}, {"frequency_cm-1": 274, "symmetry": "A", "area_percent_of_strongest": "<1", "kinetic_energy_and_motion": "P 100%"}, {"frequency_cm-1": 281, "symmetry": "E", "area_percent_of_strongest": 6, "kinetic_energy_and_motion": "Mg 51%, P 23%"}, {"frequency_cm-1": 295, "symmetry": "B", "area_percent_of_strongest": 10, "kinetic_energy_and_motion": "P 35%, Mg 31%, Sn 21%"}, {"frequency_cm-1": 303, "symmetry": "A", "area_percent_of_strongest": 100, "kinetic_energy_and_motion": "P 100%"}, {"frequency_cm-1": 327, "symmetry": "E", "area_percent_of_strongest": 11, "kinetic_energy_and_motion": "P 52%, Mg 44%"}, {"frequency_cm-1": 337, "symmetry": "B", "area_percent_of_strongest": 8, "kinetic_energy_and_motion": "P 60%, Mg 36%"}, {"frequency_cm-1": 352, "symmetry": "E", "area_percent_of_strongest": 22, "kinetic_energy_and_motion": "P 62%, Mg 33%"}, {"frequency_cm-1": 358, "symmetry": "A", "area_percent_of_strongest": 38, "kinetic_energy_and_motion": "P 100%"}, {"frequency_cm-1": 378, "symmetry": "B", "area_percent_of_strongest": 10, "kinetic_energy_and_motion": "P 68%, Mg 30%"}, {"frequency_cm-1": 450, "symmetry": "B", "area_percent_of_strongest": 6, "kinetic_energy_and_motion": "Si 54%, P 46%; stretches Si–P"}, {"frequency_cm-1": 461, "symmetry": "E", "area_percent_of_strongest": 6, "kinetic_energy_and_motion": "Si 57%, P 42%; stretches Si–P"}], "optical_modes_by_where_symmetry_allows_them": {"Raman": "3A", "Raman and infrared": "6B + 6E"}, "mean_electronic_permittivity": 7.97}, "ground_state": {"method": "r²SCAN", "program": "dft", "energy_above_hull_meV_per_atom": 4, "magnetic_order": "none"}, "notes_on_the_results": {"notes": ["In the vibration at 303 cm⁻¹, with the largest move of an atom taken as 0.1 Å, the first-order changes of length include +0.02 Å for Si–P (2.26 Å long), +0.08 Å for Sn–P (2.52 Å long) and −0.06 to −0.05 Å for Mg–P (2.53 to 2.57 Å long).", "For the three strongest lines, the sites with at least 15% of the kinetic energy are: P (100%) in the A line at 303 cm⁻¹; P (41%), Sn (26%) and Mg2 (23%) in the E line at 110 cm⁻¹; P (100%) in the A line at 358 cm⁻¹. An element's sites are numbered in the structure's order.", "With a least direct gap of only 1.97 eV in r²SCAN, the Raman strengths are rough, and in our test a gap of 1.2 eV gave ZnO the wrong strongest line. They grow fast as a gap narrows, so any error in the gap shows in them, and a laser of 2.33 eV that is near the real gap, or above it, gives other strengths, by resonance.", "Polar modes are given at their transverse frequencies, with only the Raman area that is scattered within about 15 cm⁻¹ of those. Their longitudinal and oblique waves scatter at other frequencies, up to 488 cm⁻¹, and are left out of the lines, the total and the shares.", "A separate calculation of its harmonic spectrum, by frozen waves, found no imaginary mode at its own wavevectors."]}, "run_times": {"this_property": ["r²SCAN DFPT Γ-point phonons, permittivity and Born charges with their ground state (8 atoms, 75 k-points, further k-points of its own for the field's response): 23 s on 16 vCPUs (AMD EPYC).", "r²SCAN DFPT Raman tensors and χ⁽²⁾ with their ground state (8 atoms, 4×4×4 k-mesh, 6×6×6 k-mesh for the density and further k-points of its own for the field's response): 58 s on 16 vCPUs (AMD EPYC).", "Together these used 22 vCPU-minutes."]}}